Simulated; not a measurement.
{"series": "Al(iPr-amd)(C2H5)2* (iPr-amd is N,N'-diisopropylacetamidinate, C8H17N2), on the clean faces of conductors", "what_changes": "the face", "about": "These values are gathered from the members' own records, and the series may have further members that aren't given here. A pair of members is compared in the methods that have both. The methods disagree on it if two put it in opposite orders, each by more than any stated margin, and it's otherwise too close to tell if one is within that margin. Signs are counted likewise. A percentage is null where the mean size is within the margin. Agreement between methods doesn't show that they're right.", "quantities": [{"quantity": "the energy of Al(iPr-amd)(C2H5)2(g) → Al(iPr-amd)(C2H5)2*, in eV", "methods_and_checks": ["Plane-wave PAW DFT. rev-vdW-DF2 made the structures and vibrations, from starts that learned potentials proposed, and r²SCAN+rVV10, optB88-vdW and RPBE are single points on those structures. optB88-vdW is close kin to rev-vdW-DF2, so their agreement shows little, and RPBE has no dispersion, so it binds large fragments too weakly. A star marks what is adsorbed. Each fragment is alone in its cell on a clean face, where a film that grows is crowded and rough. Energies are electronic, with no zero-point energy unless they say so. Against 9 binding energies of H, O and small molecules on Ru, Rh and Ir, derived from measurements, the mean absolute error was 0.33 eV (29% of the mean size) in rev-vdW-DF2, 0.49 (43%) in r²SCAN+rVV10, 0.33 (29%) in optB88-vdW and 0.29 (25%) in RPBE. In rev-vdW-DF2, all of them were too strong. RPBE's error is mostly that of NH₃ and two alkanes, which it binds too weakly or not at all. In rev-vdW-DF2, 7 differences between them of over 0.2 eV (0.61 on average) were 25% off, and 100% had the right sign. So rev-vdW-DF2 missed our pass mark (0.2 eV and 25%, with differences under 50% off and 85% right in sign). Trends between faces are barely tested. No measured case had a halogen, a precursor or a large ligand, or was on Mo or a compound. In all 26 whole reactions that were checked against tabulated enthalpies (of metal halides, carbonyls and RuO₄), all four methods put the way from the gaseous precursor to the film too far uphill, by a mean 1.6 to 1.9 eV a molecule (47% to 57% of the mean size). Their spread doesn't show this error, and how it's shared among the steps is unknown."], "members": [{"member": "CoAl(110)", "note": "In DFT 2 of its 5 starts didn't stay whole, and the lowest of those became Al(iPr-amd)(C2H5)* + C2H5*, so this minimum may be a high and short-lived one, whose energy is no guide to how strongly the face binds it.", "rev-vdW-DF2": -1.41, "r²SCAN+rVV10": -1.67, "optB88-vdW": -1.46, "RPBE": 1.35}, {"member": "NiAl(100)", "note": "It is 0.37 eV higher in rev-vdW-DF2 in the lowest pose found with no bond past the usual limit.", "rev-vdW-DF2": -2.19, "r²SCAN+rVV10": -2.44, "optB88-vdW": -2.31, "RPBE": 0.55}, {"member": "NiAl(110)", "rev-vdW-DF2": -0.94, "r²SCAN+rVV10": -0.99, "optB88-vdW": -1.15, "RPBE": 0.42}, {"member": "Ni₂Al₃(10-11)", "note": "In DFT 1 of its 4 starts didn't stay whole, and the lowest of those became Al(iPr-amd)(C2H5)* + C2H5*, so this minimum may be a high and short-lived one, whose energy is no guide to how strongly the face binds it.", "rev-vdW-DF2": -1.77, "r²SCAN+rVV10": -1.91, "optB88-vdW": -1.93, "RPBE": 0.73}, {"member": "η₂-CuAl(001)", "note": "In DFT 1 of its 4 starts didn't stay whole, and the lowest of those became Al(C2H5)2* + iPr-amd*, so this minimum may be a high and short-lived one, whose energy is no guide to how strongly the face binds it.", "rev-vdW-DF2": -1.25, "r²SCAN+rVV10": -1.31, "optB88-vdW": -1.51, "RPBE": 1.27}, {"member": "θ-CuAl₂(001)", "rev-vdW-DF2": -1.01, "r²SCAN+rVV10": -1.14, "optB88-vdW": -1.19, "RPBE": 1.39}, {"member": "θ-CuAl₂(101)", "rev-vdW-DF2": -1.07, "r²SCAN+rVV10": -1.18, "optB88-vdW": -1.24, "RPBE": 1.03}], "agreement": {"margin": 0.05, "all methods but RPBE": {"on_each_member's_sign": {"agree": 7, "disagree": 0}, "on_each_pair's_order": {"agree": 18, "disagree": 0, "too_close_to_tell": 3}}, "all methods": {"on_each_member's_sign": {"agree": 0, "disagree": 7}, "on_each_pair's_order": {"agree": 10, "disagree": 9, "too_close_to_tell": 2}}, "r²SCAN+rVV10 against rev-vdW-DF2": {"on_each_member's_sign": {"agree": 7, "disagree": 0}, "on_each_pair's_order": {"agree": 20, "disagree": 0, "too_close_to_tell": 1}, "mean_difference": -0.143, "mean_absolute_difference_as_percent_of_the_mean_size": 10.4, "mean_absolute_difference_in_changes_between_members_as_percent_of_their_mean_size": 18.5}, "optB88-vdW against rev-vdW-DF2": {"on_each_member's_sign": {"agree": 7, "disagree": 0}, "on_each_pair's_order": {"agree": 18, "disagree": 0, "too_close_to_tell": 3}, "mean_difference": -0.164, "mean_absolute_difference_as_percent_of_the_mean_size": 11.9, "mean_absolute_difference_in_changes_between_members_as_percent_of_their_mean_size": 14.8}, "RPBE against rev-vdW-DF2": {"on_each_member's_sign": {"agree": 0, "disagree": 7}, "on_each_pair's_order": {"agree": 11, "disagree": 9, "too_close_to_tell": 1}, "mean_difference": 2.34, "mean_absolute_difference_as_percent_of_the_mean_size": 169.9, "mean_absolute_difference_in_changes_between_members_as_percent_of_their_mean_size": 99.8}}}]}